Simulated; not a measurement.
{"formula": "ZrO", "space_group": "P-62m", "property": "barrier to an atom's migration", "of": {"atom": "O", "mechanism": "vacancy", "path": "the easiest"}, "method": {"name": "r²SCAN in a supercell, on paths from nudged elastic bands in the learned potential PET-MAD", "program": "The DFT code, with UPET 0.3.1 and ASE 3.30 for the paths"}, "notes": ["The barrier is the least energy, above the lowest form of one isolated vacancy, at which the hops that were found join into an endless path. The energy to make the vacancy, its binding to other defects, and zero-point motion are left out.", "The supercell has 54 atoms and repeats every 9.1 Å, with the crystal's lattice held. The vacancy is neutral, since the crystal comes out as a metal. If the real one has a gap, its vacancy may be charged, and have another barrier.", "The potential's own values come from structures that the learned potential PET-MAD relaxed and DFT didn't. The potential was trained on r²SCAN.", "The limiting hop is that of DFT's path, and needn't be the one that sets the potential's own barrier.", "Fixed settings of the search for hops, unless a run says otherwise: BFGS relaxes the defect's forms to 0.015 eV/Å or for 150 steps, whichever comes first. A band starts with 5 to 9 images between its ends, and has springs of 1 eV/Å² and the improved tangent. FIRE moves it to 0.3 eV/Å or for 25 steps, and then, with its top image climbing and looser limits for the others, to 0.04 eV/Å or for 80 steps. A band that passes a resting place is split there. A top image that hasn't settled is then moved on its own, by BFGS. A hop is given up if its ends relax to other places, if over 0.12 eV/Å is left on its top image, or if an atom jumps over 2.2 Å between images. In a larger cell BFGS relaxes each form and saddle to 0.01 eV/Å or for 110 steps, with a saddle kept from moving along its band. Any band still running 120 minutes into the search is stopped, and so is any relaxation at 180 minutes.", "Fixed settings of DFT's correction of a hop: it takes up to 10 quasi-Newton steps, which start from the potential's force constants and move no atom over 0.2 Å. They end once the next is predicted to change the energy by under 0.02 eV, or 0.06 after the last that is allowed, and that change is added. A saddle whose first forces reach 0.15 eV/Å (rms) is also tested by a step off it, if any step is left."], "caution": "Some of these results are doubtful; see the notes after them.", "structure": {"cell": {"a": 5.283, "c": 3.195}, "sites": [["Zr", "1a", 0, 0, 0], ["Zr", "2d", "1/3", "2/3", 0.5], ["O", "3f", 0.4058, 0, 0]], "relaxed_in": "r²SCAN", "starting_structure": "a calculated one from the Materials Cloud three-dimensional crystals database, as copied in the data set Massive Atomic Diversity"}, "values": {"barrier_eV": 3.26, "path_crosses_the_crystal": "in all three directions", "hops_calculated_in_DFT": [{"between": "two O sites", "length_Å": 4.23, "saddle_above_the_lowest_form_eV": 3.26}, {"between": "two O sites", "length_Å": 2.78, "direction": "along ⟨2 −1 0⟩", "saddle_above_the_lowest_form_eV": 3.45}, {"between": "two O sites", "length_Å": 3.19, "direction": "along c", "saddle_above_the_lowest_form_eV": 3.56}], "neighbours_of_the_moving_atom": {"at_the_limiting_saddle": "3 Zr at 2.01 to 2.12 Å and 2 O at 2.33 to 2.37 Å", "nearest_other_atom_there": "Zr at 2.72 Å", "nearest_Zr_there_had_they_not_moved": "1.86 to 2.15 Å", "nearest_Zr_when_it_is_on_its_lattice_site": "5 at 2.14 to 2.26 Å"}, "by_the_learned_potential_alone": {"barrier_without_size_correction_eV": 2.33, "energies_along_the_limiting_hop_without_size_correction_eV": [0.0, 1.46, 2.22, 2.14, 1.44, 1.0, 1.72, 2.7, 2.11, 0.85, 0.03], "limiting_hop_bows_by_Å": 1.2}}, "ground_state": {"method": "r²SCAN", "program": "dft", "energy_above_hull_meV_per_atom": 0, "magnetic_order": "none"}, "notes_on_the_results": {"notes": ["The barrier isn't corrected for the strain between the defect and its periodic copies, which is often worth 0.1 eV. The potential's correction, from a cell of 324 atoms (15.8 Å), wasn't applied, since the potential is too far from r²SCAN here.", "In the potential, and before any correction for the cell's size, the limiting hop has a resting place on the way, 1.69 eV below the saddle.", "On the potential's vacancy and saddle, r²SCAN found forces of 0.27 eV/Å (rms). Relaxing them in r²SCAN moved atoms by up to 0.17 Å. That took 1 step for the vacancy and 1 step for the saddle.", "In the supercell the potential has 2.33 eV for the saddle that limits its own easiest path, and on the same structures, with no atom moved, a second potential, PET-OMat, has 2.16 eV.", "The search follows a limited number of forms and hops, and can miss a lower path. Of 4 candidate hops, 3 were followed to a saddle.", "The remaining notes are on the crystal's structure and ground state.", "The ground state's bands, in r²SCAN, touch or overlap only slightly, and that functional can close a real gap."]}, "run_times": {"this_property": ["The learned potential PET-MAD, relaxations and nudged elastic bands for a vacancy's hops (53 atoms, at least 3 paths, minima and saddles relaxed again with 323 atoms): 11 min on 16 vCPUs (Intel Xeon).", "The learned potential PET-MAD, finite-difference Hessian to precondition DFT's steps, 4 runs (53 atoms): 29 to 32 s each on 4 vCPUs (AMD EPYC), summing to 2.0 min.", "r²SCAN single point, 14 runs (53 atoms, 5×5×5 k-mesh): 45 s to 2.1 min each on 16 vCPUs (AMD EPYC), summing to 19 min.", "Together these used 8.4 vCPU-hours."]}}